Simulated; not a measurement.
{"film": "amorphous In–Ga–Zn oxide (In:Ga:Zn = 1:1:4)", "defect": "one added H", "series": "Added H atoms in amorphous In–Ga–Zn oxide (In:Ga:Zn = 1:1:4), from site to site", "method": "Plane-wave PAW DFT in our DFT code, at the one k-point (¼, ¼, ¼) and at the film's own fixed lattice. r²SCAN found the structures, with the middle of a smooth cutoff at 330 eV in the searches and then at 540 eV. HSE06, DD-PBE0 and HISS are single points at those structures, at 510 eV. DD-PBE0 has 1/ε∞ = 0.272 of exact exchange, by the film's calculated ε∞, and HISS is a double range-separated hybrid. An even number of electrons was relaxed without spin, and then tested for a lower magnetic state in r²SCAN, but in the hybrids only at saddles with a narrow gap. \"HSE06, relaxed\" is no single point, but has each structure converged again in HSE06. At each charge DFT relaxed starting structures about the site, and for a full shell that stayed there a learned potential proposed more. The lowest form at the site was taken, which needn't be the lowest in the cell. Where hops were searched, it then settled, step by step, into any lower minimum that it reaches with its electrons kept, either over less than 0.2 eV or, if that minimum is no hop away, by a way no higher than its lowest hop. Values are for the settled form unless they say otherwise. H was searched throughout one sphere, of radius 3.5 Å about an O, so its forms lie at different places. At +1 it's a hydroxyl. At −1 it was searched as H⁻ on metal, and separately as a hydroxyl beside two electrons that metals trap within 4.2 Å of the H, and a level takes the lower of those in each method unless it says otherwise. That second search mostly began by drawing two metals together as the O between them made way. It had no learned potential, hops or settling, so how fast its form arises is unknown, and charge 0 wasn't started from it. A formation energy has the Fermi level at the conduction edge, counts O from ½O₂ and H from ½H₂ at rest, and has Kumagai and Oba's correction for a charge's images. A level (q/q′) is the Fermi level at which those charges tie. Levels are counted from the same method's conduction edge in the perfect cell, with its atoms at rest, so a negative one is in the gap and a positive one in the band. That edge is at Γ, from a 2×2×2 mesh. Electrons that spread over more than a quarter of the atoms are the band's, and give no value. Atoms' shares and charges, lengths and harmonic wavenumbers are r²SCAN's. A free energy adds the ideal gas and three modes for each atom that comes or goes, and no other change in the film's vibrations or edges. To see whether the glass itself had relaxed, each full shell's form was undone, with any missing O put back in the best of up to 25 holes. A form one hop away wasn't, and may include such a gain. It's the end of one of the lowest few hops, and others may end lower. In, Ga and Zn count as bonded to O within 2.65, 2.35 and 2.5 Å, and to H within 2.45, 2.2 and 2.25. A bond to O is broken or made if it passes that by 0.15 Å on both sides. Coordinates are in Å from the O, the vacant site, the H or the middle of two H.", "film's_making": "The film is modelled by 6 cubic, periodic and stoichiometric cells of 156 atoms, with no surface and no hydrogen of their own. A learned potential cooled each from a melt, at 10 K/ps from 1,900 to 700 K, at no pressure. 2 more of this film's cells were dropped for beginning to crystallise. r²SCAN relaxed the cells to zero pressure, though a cube keeps a shear stress of about 1 GPa, and aged them: it put a vacancy (neutral, and +2) or a proton at each O, or a hydride beside each metal atom, relaxed, undid that and relaxed again, and kept any form that was over 0.04 eV lower with no O–O or metal–metal bond. A wider search can still find lower ones. A sputtered or ALD film isn't made so, and its structure may differ.", "known_errors": "At 34 sites r²SCAN's search was repeated with twice the effort and another seed. Of their 60 forms, 49 kept their energy within 0.05 eV. Seven came out lower, by up to 0.4 eV (about 30% of r²SCAN's gap), and four higher, by up to 0.75. Forms in five compositions were relaxed again in cells eight times as large, in r²SCAN at the lower cutoff and with no new search. Some bare vacancies then gave their electrons to the band, and fell by 0.4 to 1.5 eV (30% of r²SCAN's gap or more), so the small cell can hold forms that a film wouldn't. They were all three neutral ones whose filled level lay within 0.3 eV of the conduction edge, three of 13 from there to 0.7, and seven of nine at +1 within 0.6, but none of 13 deeper forms. With electrons kept at the defect, 39 levels moved by 0.05 eV (root mean square; 4% of that gap), and 81 formation energies by 0.06, but 20 others, in which more than five atoms move over 0.5 Å, by 0.18 (15%). At the same structures, 16 r²SCAN levels differed in VASP by 0.04 eV, and 40 formation energies by 0.07 (root mean squares; 3 and 5% of the gap). From each method's conduction edge, 29 levels lay on average 0.57 eV higher in r²SCAN than in the RPA with G₀W₀'s edge, and 0.40 higher in HSE06 (19 and 14% of G₀W₀'s gap). DD-PBE0's and HISS's differed from the RPA's by 2 and 5% of it (root mean squares), though their gaps are 17% wider. Those tests were made before the hydroxyl was searched at −1. With about twice the starts its energy stayed within 0.05 eV at 17 of 24 sites, fell at six, by up to 0.3 eV (about 25% of r²SCAN's gap), and rose at one, by 0.4. A site then also starts from the whole cell's other minima, which lowered about one in eight, by a median of 0.3 eV and up to 1.2. Others may be missed by as much. In cells eight times as large, 20 forms with two electrons trapped beside one H were relaxed again too. Five of the nine whose filled level lay over r²SCAN's conduction edge or within 0.3 eV of it gave them to the band, but none of 11 deeper ones. With their electrons kept, their levels moved by 0.05 eV (root mean square; 3% of r²SCAN's gap). With the hydroxyl, 13 r²SCAN levels differed in VASP by 0.02 eV (2% of the gap), and 11 lay on average 0.57 eV over the RPA's, HSE06's 0.36 over, DD-PBE0's 0.04 under and HISS's 0.06 over (19, 12, 1 and 2% of G₀W₀'s gap). The correction for images puts its whole charge at the H, which by a model of two point charges lowers its level by about 0.02 eV.", "lab_check": "We found no measured thermodynamic level or formation energy of this defect in an amorphous film, so those and their trends with composition are unchecked. r²SCAN and HSE06 make H a shallow donor in crystalline ZnO, In₂O₃ and β-Ga₂O₃, as H or muonium is observed to be, while DD-PBE0 and HISS put its (+1/−1) level 0.3 eV under β-Ga₂O₃'s conduction edge. In dense amorphous InGaZnO₄ each method makes the lowest H⁺ stabler than the lowest H⁻ up to the conduction edge, in all eight cells, and in HSE06 no neutral atom was stable at any of 58 sites, as measured carriers and muons imply. A hydroxyl beside two trapped electrons, which was searched after that check, is stabler than the cell's lowest H⁺ at the edge in one of them in DD-PBE0 and HISS, and in none in r²SCAN or HSE06. With no bar set, H⁻'s filled level there (at the 50 or so sites where it stood out from the valence band) was on average 27% shallower in HSE06 than a measured state that grows with H but may be OH's, and 3 to 6% deeper in HISS and DD-PBE0. Five of hydrogen's harmonic wavenumbers in crystalline ZnO and In₂O₃ were 5.3% from measured ones in r²SCAN (root mean square, with the stretches' anharmonicity taken out), which just misses our bar of 5%. HSE06's gap of amorphous InGaZnO₄ is 21% under measured ones, and DD-PBE0's and HISS's are 8 to 9% over.", "cell": {"atoms": "In12 Ga12 Zn48 O84", "side_Å": 12.43, "film's_density_g/cm³": 5.7}, "site": "cell 2, site 119, an O that was chosen at random, apart from its cell's others", "cell's_gap_eV": {"r²SCAN": 1.26, "HSE06": 2.4, "DD-PBE0": 3.3, "HISS": 3.3, "HSE06, relaxed": 2.43}, "calculated_static_permittivity_in_the_correction": 12.2, "charges": [{"charge": "+1", "starting_structures": "58, of which 19 went to another place or bonding", "hydrogen_is": "a hydroxyl", "hydrogen": [{"nearest_O_Å": 0.977, "next_O_Å": 2.07, "between_those_O_Å": 3.04, "nearest_O's_metals": "Zn at 2.16 Å (5 O), In at 2.20 Å (6 O), In at 2.26 Å (6 O)", "Bader_charge_e": 0.58}], "from_the_chosen_site_Å": 0.86, "film's_change": {"furthest_move": "Zn by 0.92 Å", "move_over_0.5_Å": "1 Zn", "bonds_broken": "1 Zn–O", "bonds_made": "1 Zn–O"}, "atoms_within_3.5_Å_xyz": "H 0.00 0.00 0.00; O 0.88 0.23 -0.35; O -1.89 -0.08 0.84; Zn -2.20 -0.47 -0.99; Zn 2.03 -1.04 0.98; In 0.92 2.41 -0.11; O 0.72 -0.56 2.53; In 1.20 -0.95 -2.26; Zn -1.09 -1.28 2.15; O 1.40 -2.42 -0.44; O -1.01 -1.06 -2.44; O -1.09 2.72 0.52; Ga -2.21 1.61 1.45; O 0.23 2.33 -2.21; O -1.27 -2.99 1.29", "H's_wavenumbers_cm⁻¹": [3512, 958, 834], "formation_energy_eV": {"r²SCAN": -0.92, "HSE06": -0.73, "DD-PBE0": -0.36, "HISS": -0.48, "HSE06, relaxed": -0.69}, "of_which_the_images'_correction_in_r²SCAN_eV": 0.12, "to_add_for_a_free_energy_eV": {"for its H, against 0.05 bar of H₂": {"100 °C": 0.45, "250 °C": 0.57}}}, {"charge": "0", "searched_without": "any start from the hydroxyl beside trapped electrons, which with one electron may be a form too, and the lowest", "starting_structures": "2, of which 1 trapped their charge elsewhere in the film and 1 gave electrons to the conduction band", "no_form": "r²SCAN found none here, and the hybrids weren't tried."}, {"charge": "−1", "searched_as": "H⁻ on metal", "starting_structures": "45, of which 11 went to another place or bonding and 7 gave electrons to the conduction band", "hydrogen_is": "H on metal", "hydrogen": [{"nearest_O_Å": 2.526, "its_metals": "In at 1.80 Å (4 O), In at 2.05 Å (5 O)", "Bader_charge_e": -0.43}], "from_the_chosen_site_Å": 2.6, "film's_change": {"furthest_move": "O by 1.87 Å", "move_over_0.5_Å": "3 O and 1 Zn", "bonds_broken": "1 In–O and 1 Zn–O", "bonds_made": "1 In–O and 2 Zn–O"}, "atoms_within_3.5_Å_xyz": "H 0.00 0.00 0.00; In -1.63 -0.74 -0.17; In 1.74 0.67 0.85; O 2.25 -0.07 -1.15; O -2.25 0.22 1.71; O 0.17 2.28 1.75; O 0.00 -2.73 -1.03; O 1.05 -0.03 2.73; O -1.69 -0.56 -2.36; Zn 1.54 1.55 -2.07; Zn 1.78 -1.97 -1.46; O -1.33 -2.36 1.48; O 1.91 2.47 -0.30; Zn -0.91 -0.87 2.90; O -2.52 2.37 -0.20", "H's_wavenumbers_cm⁻¹": [1611, 700, 482], "highest_filled_Kohn–Sham_level_with_over_8%_on_H,_where_near_or_over_the_valence_edge_eV": {"HISS": -3.11}, "formation_energy_eV": {"r²SCAN": 1.25, "HSE06": 1.16, "DD-PBE0": 0.77, "HISS": 0.87, "HSE06, relaxed": 1.14}, "of_which_the_images'_correction_in_r²SCAN_eV": 0.12, "a_lower_form_one_hop_away": {"hop": "from H on metal to a hydroxyl", "barrier_in_r²SCAN_eV": 0.93, "formation_energy_eV": {"r²SCAN": 1.05, "HSE06": 0.83, "DD-PBE0": 0.46, "HISS": 0.59, "HSE06, relaxed": 0.8}}, "to_add_for_a_free_energy_eV": {"for its H, against 0.05 bar of H₂": {"100 °C": 0.28}}}, {"charge": "−1", "searched_as": "a hydroxyl beside two trapped electrons", "starting_structures": "99, of which 66 gave electrons to the conduction band, 7 went to another place or bonding and 3 trapped their charge elsewhere in the film, but the structure given came from the searches for H⁻ and its hops", "hydrogen_is": "a hydroxyl", "hydrogen": [{"nearest_O_Å": 0.971, "next_O_Å": 2.39, "between_those_O_Å": 3.21, "nearest_O's_metals": "Zn at 2.06 Å (5 O), In at 2.12 Å (6 O)", "Bader_charge_e": 0.54}], "trapped_electrons": {"of_the_highest_filled_level": "In with 3 O has 30% (and gains 0.93 e)"}, "from_the_chosen_site_Å": 0.54, "film's_change": {"furthest_move": "O by 1.24 Å", "move_over_0.5_Å": "4 O, 3 Zn and 1 In", "bonds_broken": "3 In–O and 3 Zn–O", "bonds_made": "4 Zn–O"}, "atoms_within_3.5_Å_xyz": "H 0.00 0.00 0.00; O 0.07 0.30 0.92; In 1.42 -0.62 -1.81; O -1.57 -0.90 -1.57; Zn 1.49 -0.92 1.77; In 0.40 2.40 0.83; Zn -2.56 -0.35 -0.03; O -0.25 2.43 -1.29; O 0.98 -2.53 0.73; O 2.52 2.27 0.59; O -2.92 -0.09 1.84; Ga -2.03 2.28 -1.67; O 0.17 -0.53 3.44", "H's_wavenumbers_cm⁻¹": [3574, 835, 586], "trapped_electrons'_Kohn–Sham_level_eV": {"r²SCAN": 0.18, "HSE06": -0.27, "DD-PBE0": -1.03, "HISS": -0.6, "HSE06, relaxed": -0.44}, "formation_energy_eV": {"r²SCAN": 1.05, "HSE06": 0.83, "DD-PBE0": 0.46, "HISS": 0.59, "HSE06, relaxed": 0.8}, "of_which_the_images'_correction_in_r²SCAN_eV": 0.12, "relaxed_at_+1,_in_r²SCAN_at_the_lower_cutoff": {"over_the_form_given_at_+1_eV": 0.0, "film's_furthest_atom_from_its_first_place_Å": 0.92}}], "level_(+1/−1)_from_the_conduction_edge_eV": {"r²SCAN": 0.99, "HSE06": 0.78, "DD-PBE0": 0.41, "HISS": 0.54, "HSE06, relaxed": 0.75}, "that_level_with_each_form_at_−1_eV": {"searched as H⁻ on metal": {"r²SCAN": 1.09, "HSE06": 0.94, "DD-PBE0": 0.57, "HISS": 0.68, "HSE06, relaxed": 0.92}, "searched as a hydroxyl beside two trapped electrons": {"r²SCAN": 0.99, "HSE06": 0.78, "DD-PBE0": 0.41, "HISS": 0.54, "HSE06, relaxed": 0.75}}, "that_level_with_the_lower_forms_one_hop_away_eV": {"r²SCAN": 0.99, "HSE06": 0.78, "DD-PBE0": 0.41, "HISS": 0.54, "HSE06, relaxed": 0.75}, "stable_charge_at_the_conduction_edge,_before_any_hop": {"r²SCAN": "+1", "HSE06": "+1", "DD-PBE0": "+1", "HISS": "+1", "HSE06, relaxed": "+1"}, "those_methods_agree_on_it": true, "notes": ["At charge +1, the film doesn't go back once the defect is undone, but in r²SCAN stays 0.06 eV over where it began.", "In the first form at −1, the film doesn't go back once the defect is undone, but in r²SCAN stays 0.23 eV over where it began.", "In the second form at −1, in r²SCAN and HSE06, the highest filled level lies over the conduction edge or within 0.3 eV of it, so in a larger cell the band may take its electrons."], "note_on_the_runs": "A run of rough relaxations has up to four, with the time of all and the steps of the longest.", "run_times": ["rough r²SCAN relaxations of a search, in our DFT code, 32 runs (156 to 157 atoms): 28 to 557 s each on 8 vCPUs (AMD EPYC, Intel Xeon).", "relaxations with a learned potential, and not DFT, 2 runs (157 atoms): 6 s each on one shared H100.", "r²SCAN relaxation and single point, in our DFT code, 7 runs (156 to 157 atoms): 149 to 219 s each on 8 vCPUs (AMD EPYC, Intel Xeon).", "single points in HSE06, DD-PBE0, HISS, with the search for lower states, in our DFT code, 4 runs (156 to 157 atoms): 35 to 57 s each on one H200.", "HSE06 relaxation and single point, in our DFT code, 4 runs (156 to 157 atoms): 18 to 26 s each on one H200.", "r²SCAN force constants by finite differences, in our DFT code, 3 runs (157 atoms): 193 to 406 s each on 8 vCPUs (AMD EPYC, Intel Xeon).", "the molecule H₂ in each method, in our DFT code (2 atoms): 51 s on one H200.", "rough r²SCAN relaxations of a search, in our DFT code, 27 runs (156 to 157 atoms): 146 to 1,876 s each on 4 vCPUs (AMD EPYC, Intel Xeon).", "single points in r²SCAN, HSE06, DD-PBE0, HISS, with the search for lower states, in our DFT code (156 atoms): 108 s on one H200.", "single points in HSE06, with the search for lower states, in our DFT code (156 atoms): 43 s on one H200."]}